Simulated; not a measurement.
{"formula": "Sr2MnGaSe5", "space_group": "Cmc2_1", "property": "magnetic moments under pressure", "method": {"name": "r²SCAN+rVV10, from cells of slightly less and more volume with the shape and atoms relaxed, at 0 K", "program": "dft", "known_error": "In our tests of r²SCAN on three strongly magnetic metals, the net moment's fall with pressure was within 12% of the measured one in two of them, but three times too small in YFe₂, and in 29 crystals whose d ln m/d ln V was 1 or more, another meta-GGA found no magnetic order in half, and typically differed by a factor of two in the rest."}, "notes": ["The remaining notes are on the crystal's structure and ground state.", "Without a U, r²SCAN+rVV10 can turn an insulating sulfide or selenide with moments into a metal, as r²SCAN did GaV₄S₈ in our tests, though most such metals had no gap in HSE06 either.", "r²SCAN+rVV10 can give a metal moments that are too large, or that the real one lacks, and can choose the wrong order."], "caution": "Some of these results are doubtful; see the notes after them.", "structure": {"cell": {"a": 3.994, "b": 17.809, "c": 12.631}, "sites": [["Sr", "4a", 0, 0.1184, 0], ["Sr", "4a", 0, 0.1327, 0.3672], ["Mn", "4a", 0, 0.2096, 0.6576], ["Ga", "4a", 0, 0.4372, 0.2512], ["Se", "4a", 0, 0.0555, 0.6393], ["Se", "4a", 0, 0.2887, 0.0251], ["Se", "4a", 0, 0.3068, 0.3066], ["Se", "4a", 0, 0.3504, 0.6794], ["Se", "4a", 0, 0.497, 0.9113]], "relaxed_in": "r²SCAN+rVV10", "starting_structure": "a calculated one from the Alexandria database"}, "values": {"log_moment_slope_with_log_volume": 0.31, "hydrostatic_bulk_modulus_GPa": 45.5}, "ground_state": {"method": "r²SCAN+rVV10", "program": "dft", "energy_above_hull_meV_per_atom": 61, "magnetic_order": "ferromagnetic"}, "notes_on_the_results": {"notes": ["With 2% less and more volume (steps of 0.02 in ln V), and the shape and atoms relaxed, in the same magnetic order, the pressure changes by +0.96 and −0.86 GPa, which is a bulk modulus of 45.5 GPa. Each 1% of volume changes a by 0.25%, b by 0.35% and c by 0.41%.", "The integral of the spin density's size, which is 0.53 μB per atom, changes by −0.58% when squeezed and by +0.65% when stretched, so d ln m/d ln V is 0.31. The net moment doesn't change.", "Its elastic constants didn't settle whether the structure is mechanically stable, and these results are for it with its symmetry kept."]}, "run_times": {"this_property": ["r²SCAN+rVV10 relaxation in a fixed cell, 8 runs (18 atoms, 240 k-points, spin-polarised): from 2.8 min (5 steps) to 7.6 min (10 steps) on 16 vCPUs (Intel Xeon), summing to 45 min."]}}